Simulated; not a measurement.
{"material": "amorphous CaMgO₂ on monolayer MoS₂", "family": "amorphous insulators on monolayer channels", "design": {"channel": "MoS2", "host": "Ca", "guest": "Mg", "share": 0.5, "nitrogen": 0}, "what": "one periodic stack of amorphous CaMgO₂ and monolayer MoS₂, with two interfaces", "formula": "Ca33Mg33Mo12H8O70S24", "method": "A stack is periodic, with one perfect trigonal prismatic sheet of 12 formula units between the two faces of a film of the insulator. The film was melted and quenched alone by the learned potential PET-MAD, with every mass set to 25 u, and four hydrogens on each face, which extra anions balance (two H₂O in an oxide). Restraints kept it within 21 Å, the anions apart, and each hydrogen on an anion near its face. That potential, with D3's dispersion, laid the sheet on the film and set the stack's height. Then r²SCAN+rVV10 relaxed its atoms for up to about eight steps at Γ, and r²SCAN at one other k-point lined up the sheet and the film's middle by the potentials at their atoms. The insulator's edges are medians over 6 cells of the glass alone, which PET-MAD quenched and r²SCAN relaxed. They are from PBE0 with 1/ε∞ of exact exchange, in one snapshot of PET-MAD's zero-point and 300 K vibrations. The sheet is cut from the 2H crystal, as r²SCAN+rVV10 relaxes that. Its edges are the free sheet's in HSE06, each moved as spin–orbit coupling moves r²SCAN's. The code is our DFT code, but for the crystal, the spin–orbit shifts and the glass's ε∞, which are VASP's.", "check_against_measurements": {"summary": "This method failed its check, against 20 barriers for holes by photoemission on MoS₂ and WS₂ of one or more layers. A change of insulator was 1.31 eV off (root mean square), where 0.5 was allowed and predicting no change gives 1.28. The values were 1.0 eV off, and the worst, one each of TiO₂ and ZnO, 2.5 eV. Three changes of channel on silica were 0.95 eV off, against 0.57. Six conduction edges by internal photoemission were from 0.4 eV too low to 1.4 eV too high. These figures are from before hydrogen was tethered to the anions in the melt. The channel's gap, which the barrier for electrons subtracts, is unchecked, as are the density, the permittivity and the bonds.", "properties": {}}, "caveats": ["The barriers rest on the dipoles of the film's faces, which the potential and the assumed amount of hydrogen set, and the standard errors leave that out. The potential feels no long-range field, and nothing keeps a film unpolarised. So a stack's barriers are for the film's middle, between faces whose own can differ by 2 eV. An insulator that is grown on a sheet may meet it quite differently, and its screening of the sheet's gap isn't included.", "A stack has a gap if r²SCAN gives it over 0.3 eV at its one k-point. The others are averaged in, and the mean is unsound if they are the majority.", "By our own rule, a cell is partly crystallised if its cations' strongest Bragg peak is over half a perfect crystal's. Glassy ones have 0.15 to 0.4 of it, and some lie between.", "The hybrid's gaps of these glasses can miss those of real films by about 2 eV either way. Silica's is 9.9 eV against a measured 8.9 (Afanas'ev and Stesmans, 2000).", "The quick quench leaves defects in some films, such as molecules of water, or silicon with under four anions."], "this_stack": {"electron_barrier_ev": 3.212, "hole_barrier_ev": -0.023, "r2scan_gap_at_one_k_point_ev": 0.582}, "mean_of_all_stacks": {"electron_barrier_ev": 3.368, "hole_barrier_ev": -0.182, "percent_with_a_gap": 50.0}, "partly_crystallised": false, "strongest_bragg_peak_of_the_cations": 0.233, "closest_pair_across_without_hydrogen": {"atoms": "S–O", "angstrom": 2.83}, "hydrogens_on_no_anion": 0, "oxygens_with_two_or_more_hydrogens": 0, "quench_ps": 15.0, "structure_from_learned_potential": {"lattice_angstrom": [[11.0, 0.0, 0.0], [-5.5, 9.526, 0.0], [0.0, 0.0, 25.895]], "sites_fractional": [["Mo", 0.1792, 0.684, 0.057], ["S", 0.8483, 0.3515, 0.9983], ["S", 0.8466, 0.3525, 0.1167], ["Mo", 0.3462, 0.0185, 0.0571], ["S", 0.0121, 0.6854, 0.9974], ["S", 0.013, 0.6864, 0.1168], ["Mo", 0.1792, 0.185, 0.0565], ["S", 0.8456, 0.8514, 0.9965], ["S", 0.8478, 0.8535, 0.1141], ["Mo", 0.3478, 0.5186, 0.0573], ["S", 0.0144, 0.1862, 0.9961], ["S", 0.0126, 0.1836, 0.1167], ["Mo", 0.5136, 0.8512, 0.057], ["S", 0.1821, 0.5174, 0.9978], ["S", 0.1803, 0.5183, 0.1172], ["Mo", 0.5125, 0.3509, 0.057], ["S", 0.1821, 0.0203, 0.9964], ["S", 0.1794, 0.0189, 0.1169], ["Mo", 0.6782, 0.6831, 0.0564], ["S", 0.3468, 0.3522, 0.9969], ["S", 0.3454, 0.351, 0.1161], ["Mo", 0.8475, 0.0206, 0.0555], ["S", 0.5124, 0.6843, 0.9965], ["S", 0.5142, 0.6856, 0.1173], ["Mo", 0.6794, 0.184, 0.057], ["S", 0.3462, 0.851, 0.997], ["S", 0.3449, 0.8508, 0.1167], ["Mo", 0.8456, 0.5183, 0.0573], ["S", 0.5129, 0.1846, 0.9971], ["S", 0.5127, 0.1845, 0.1171], ["Mo", 0.0149, 0.8534, 0.0561], ["S", 0.6792, 0.5161, 0.9967], ["S", 0.6787, 0.5182, 0.1173], ["Mo", 0.0147, 0.3506, 0.0573], ["S", 0.6789, 0.0184, 0.9963], ["S", 0.6813, 0.0181, 0.1163], ["O", 0.3573, 0.2983, 0.3449], ["Ca", 0.4358, 0.1003, 0.4561], ["O", 0.8233, 0.0623, 0.5972], ["O", 0.0798, 0.4183, 0.8147], ["O", 0.2769, 0.4288, 0.7098], ["Mg", 0.067, 0.2288, 0.8315], ["O", 0.238, 0.4009, 0.4303], ["O", 0.2097, 0.5944, 0.5447], ["Mg", 0.0899, 0.3146, 0.6817], ["O", 0.5072, 0.9399, 0.2184], ["Ca", 0.4382, 0.491, 0.6453], ["O", 0.5066, 0.6684, 0.2818], ["Mg", 0.5527, 0.9035, 0.4608], ["Mg", 0.9029, 0.9701, 0.4074], ["O", 0.2005, 0.0666, 0.4319], ["Ca", 0.9015, 0.1995, 0.4595], ["Ca", 0.661, 0.1115, 0.3679], ["Mg", 0.9113, 0.4083, 0.7567], ["O", 0.4728, 0.1037, 0.834], ["O", 0.1171, 0.1562, 0.6506], ["O", 0.8726, 0.8547, 0.3471], ["O", 0.4914, 0.5247, 0.5587], ["O", 0.1505, 0.3999, 0.2922], ["O", 0.6965, 0.9948, 0.2997], ["Mg", 0.2079, 0.2285, 0.3969], ["O", 0.3207, 0.1322, 0.5533], ["O", 0.8997, 0.5678, 0.7957], ["O", 0.0333, 0.5421, 0.8971], ["Mg", 0.9309, 0.735, 0.5202], ["O", 0.6863, 0.2021, 0.4776], ["Mg", 0.6061, 0.8468, 0.2447], ["Mg", 0.4096, 0.9124, 0.8069], ["Ca", 0.2881, 0.4563, 0.5109], ["Mg", 0.0206, 0.1927, 0.5924], ["O", 0.0438, 0.3742, 0.615], ["Ca", 0.9591, 0.99, 0.7095], ["O", 0.1121, 0.118, 0.2636], ["O", 0.2658, 0.2634, 0.8302], ["Mg", 0.7579, 0.0984, 0.6623], ["O", 0.1272, 0.8109, 0.5061], ["Ca", 0.9347, 0.1578, 0.3014], ["O", 0.9813, 0.6072, 0.6161], ["O", 0.8973, 0.8472, 0.4672], ["Ca", 0.6461, 0.8077, 0.3516], ["O", 0.2419, 0.9145, 0.6282], ["O", 0.6662, 0.8667, 0.5278], ["O", 0.4387, 0.7491, 0.6415], ["Mg", 0.0328, 0.8014, 0.6336], ["Ca", 0.5354, 0.3462, 0.5405], ["Ca", 0.8336, 0.6472, 0.3783], ["Mg", 0.7392, 0.3816, 0.3237], ["Mg", 0.2201, 0.1584, 0.4974], ["Mg", 0.4079, 0.9157, 0.6641], ["Ca", 0.3567, 0.2994, 0.7455], ["Ca", 0.5233, 0.7853, 0.7411], ["Mg", 0.5085, 0.3985, 0.399], ["Ca", 0.817, 0.9408, 0.8548], ["O", 0.5829, 0.6041, 0.3987], ["Mg", 0.3916, 0.578, 0.4061], ["O", 0.4441, 0.9457, 0.5202], ["O", 0.8877, 0.1622, 0.8786], ["O", 0.8974, 0.2436, 0.7057], ["Ca", 0.7592, 0.5661, 0.6054], ["O", 0.0678, 0.7288, 0.3961], ["Ca", 0.6384, 0.6711, 0.4849], ["Ca", 0.2595, 0.818, 0.3469], ["Mg", 0.0844, 0.8735, 0.4412], ["O", 0.0197, 0.927, 0.8825], ["Mg", 0.7944, 0.0978, 0.7652], ["Ca", 0.998, 0.4664, 0.2592], ["Ca", 0.7628, 0.601, 0.7332], ["O", 0.9767, 0.435, 0.4609], ["O", 0.9528, 0.068, 0.7864], ["O", 0.8154, 0.5696, 0.2919], ["Mg", 0.6524, 0.1098, 0.2512], ["Ca", 0.2603, 0.0604, 0.8589], ["O", 0.5791, 0.0813, 0.6466], ["O", 0.655, 0.6304, 0.6644], ["O", 0.8789, 0.3256, 0.3319], ["Mg", 0.6634, 0.1196, 0.8539], ["O", 0.7759, 0.5415, 0.5098], ["O", 0.4296, 0.688, 0.4685], ["Ca", 0.9519, 0.6899, 0.8664], ["Mg", 0.192, 0.6193, 0.8476], ["O", 0.3612, 0.8568, 0.7348], ["Ca", 0.4408, 0.7505, 0.5531], ["Mg", 0.2742, 0.1234, 0.6277], ["O", 0.5924, 0.2036, 0.2981], ["Mg", 0.6083, 0.2681, 0.6602], ["Ca", 0.4572, 0.5175, 0.843], ["Ca", 0.9876, 0.8523, 0.2782], ["Mg", 0.2776, 0.9328, 0.5526], ["O", 0.2018, 0.6661, 0.2557], ["Ca", 0.6281, 0.5675, 0.2538], ["O", 0.2033, 0.8052, 0.8338], ["O", 0.7599, 0.4064, 0.7043], ["Ca", 0.6522, 0.1072, 0.5599], ["O", 0.7323, 0.9419, 0.7049], ["O", 0.7687, 0.8064, 0.2296], ["Mg", 0.9074, 0.4207, 0.6569], ["O", 0.0834, 0.5348, 0.7121], ["O", 0.0077, 0.169, 0.3865], ["O", 0.6217, 0.948, 0.812], ["Ca", 0.6898, 0.8229, 0.6252], ["Mg", 0.7802, 0.402, 0.4571], ["O", 0.7284, 0.9765, 0.4194], ["Ca", 0.1956, 0.6732, 0.4613], ["O", 0.4496, 0.9544, 0.4021], ["Ca", 0.1948, 0.615, 0.6335], ["O", 0.2848, 0.635, 0.3651], ["O", 0.9797, 0.8029, 0.7053], ["O", 0.7044, 0.6795, 0.8717], ["Ca", 0.9678, 0.4673, 0.5483], ["O", 0.5515, 0.47, 0.7788], ["O", 0.3599, 0.6408, 0.8094], ["O", 0.4247, 0.3104, 0.4669], ["O", 0.7234, 0.3162, 0.8888], ["O", 0.8515, 0.2323, 0.2266], ["O", 0.4353, 0.277, 0.6625], ["Mg", 0.3061, 0.5974, 0.2923], ["O", 0.8928, 0.8137, 0.5828], ["O", 0.0448, 0.158, 0.52], ["Mg", 0.2161, 0.5139, 0.7594], ["Mg", 0.9128, 0.3496, 0.8631], ["O", 0.4176, 0.3487, 0.2371], ["O", 0.7254, 0.3404, 0.595], ["Mg", 0.3084, 0.849, 0.229], ["Ca", 0.1162, 0.7429, 0.749], ["O", 0.227, 0.9275, 0.2757], ["O", 0.781, 0.2519, 0.8], ["Ca", 0.6447, 0.3444, 0.8102], ["O", 0.6887, 0.4048, 0.3934], ["Mg", 0.871, 0.9531, 0.5348], ["Ca", 0.3785, 0.1501, 0.2887], ["Ca", 0.0788, 0.4232, 0.3784], ["Mg", 0.2623, 0.3182, 0.2842], ["H", 0.8723, 0.2117, 0.1929], ["H", 0.3978, 0.336, 0.2007], ["H", 0.7979, 0.8243, 0.194], ["H", 0.1159, 0.1156, 0.2265], ["H", 0.7015, 0.6804, 0.9089], ["H", 0.6997, 0.3282, 0.9232], ["H", 0.0143, 0.939, 0.919], ["H", 0.0478, 0.5449, 0.9337]]}, "structure_after_r2scan": {"lattice_angstrom": [[11.0, 0.0, 0.0], [-5.5, 9.526, 0.0], [0.0, 0.0, 25.895]], "sites_fractional": [["Mo", 0.185, 0.7158, 0.0573], ["S", 0.8503, 0.3814, 0.9986], ["S", 0.8542, 0.3842, 0.1181], ["Mo", 0.3524, 0.0493, 0.0581], ["S", 0.018, 0.7153, 0.9968], ["S", 0.0198, 0.7186, 0.1178], ["Mo", 0.1842, 0.2168, 0.0567], ["S", 0.8513, 0.8832, 0.996], ["S", 0.855, 0.887, 0.1148], ["Mo", 0.3533, 0.5509, 0.0578], ["S", 0.0193, 0.2181, 0.9944], ["S", 0.0188, 0.2159, 0.1171], ["Mo", 0.5196, 0.8835, 0.0576], ["S", 0.1887, 0.5505, 0.9972], ["S", 0.1855, 0.5495, 0.118], ["Mo", 0.5192, 0.3826, 0.0584], ["S", 0.1887, 0.0519, 0.9967], ["S", 0.1842, 0.05, 0.1174], ["Mo", 0.6849, 0.7164, 0.0572], ["S", 0.3543, 0.3847, 0.9971], ["S", 0.3502, 0.3824, 0.1174], ["Mo", 0.8537, 0.0533, 0.0554], ["S", 0.5189, 0.7168, 0.997], ["S", 0.5201, 0.7179, 0.1183], ["Mo", 0.6851, 0.2155, 0.0584], ["S", 0.3524, 0.8833, 0.9972], ["S", 0.3513, 0.8813, 0.1179], ["Mo", 0.8523, 0.5503, 0.0582], ["S", 0.5184, 0.2161, 0.9984], ["S", 0.5187, 0.2152, 0.1192], ["Mo", 0.0204, 0.884, 0.0561], ["S", 0.6849, 0.5478, 0.9979], ["S", 0.6856, 0.5511, 0.1188], ["Mo", 0.0202, 0.3823, 0.057], ["S", 0.6844, 0.0511, 0.9961], ["S", 0.6869, 0.0487, 0.1175], ["O", 0.3589, 0.2872, 0.3457], ["Ca", 0.4366, 0.0953, 0.458], ["O", 0.8236, 0.0567, 0.6007], ["O", 0.0716, 0.4113, 0.8118], ["O", 0.2904, 0.4593, 0.7081], ["Mg", 0.0766, 0.2292, 0.8302], ["O", 0.2402, 0.4063, 0.4261], ["O", 0.2102, 0.5778, 0.5459], ["Mg", 0.0899, 0.3281, 0.6857], ["O", 0.5165, 0.9365, 0.2138], ["Ca", 0.4261, 0.477, 0.638], ["O", 0.5113, 0.6661, 0.2787], ["Mg", 0.5567, 0.9024, 0.4609], ["Mg", 0.9075, 0.9668, 0.4073], ["O", 0.1991, 0.0582, 0.4339], ["Ca", 0.9056, 0.1976, 0.46], ["Ca", 0.6658, 0.108, 0.3657], ["Mg", 0.9108, 0.3796, 0.7583], ["O", 0.4375, 0.0547, 0.8193], ["O", 0.1271, 0.1679, 0.6531], ["O", 0.8749, 0.8488, 0.3471], ["O", 0.5079, 0.525, 0.5558], ["O", 0.1521, 0.3935, 0.2899], ["O", 0.702, 0.9915, 0.2969], ["Mg", 0.2129, 0.2262, 0.3997], ["O", 0.3226, 0.1253, 0.5551], ["O", 0.8817, 0.5514, 0.7949], ["O", 0.0041, 0.5189, 0.8985], ["Mg", 0.931, 0.7295, 0.5222], ["O", 0.685, 0.2043, 0.4822], ["Mg", 0.6159, 0.8432, 0.2422], ["Mg", 0.3958, 0.85, 0.8058], ["Ca", 0.3016, 0.4514, 0.5059], ["Mg", 0.0202, 0.1934, 0.5956], ["O", 0.0292, 0.3685, 0.6178], ["Ca", 0.9603, 1.0, 0.712], ["O", 0.119, 0.1085, 0.2648], ["O", 0.2695, 0.2577, 0.8245], ["Mg", 0.7548, 0.0885, 0.6669], ["O", 0.1271, 0.8022, 0.509], ["Ca", 0.9407, 0.1538, 0.3017], ["O", 0.9722, 0.6049, 0.616], ["O", 0.8986, 0.8426, 0.468], ["Ca", 0.6503, 0.8056, 0.3502], ["O", 0.2405, 0.9049, 0.6317], ["O", 0.6682, 0.8688, 0.527], ["O", 0.4431, 0.7422, 0.6378], ["Mg", 0.0286, 0.7989, 0.6344], ["Ca", 0.543, 0.3392, 0.5368], ["Ca", 0.8356, 0.642, 0.3793], ["Mg", 0.7423, 0.3772, 0.3227], ["Mg", 0.2154, 0.1457, 0.5005], ["Mg", 0.4064, 0.896, 0.6685], ["Ca", 0.3617, 0.3173, 0.7433], ["Ca", 0.52, 0.722, 0.7247], ["Mg", 0.5094, 0.3941, 0.399], ["Ca", 0.8203, 0.9405, 0.8639], ["O", 0.5849, 0.6004, 0.3964], ["Mg", 0.3941, 0.5814, 0.4018], ["O", 0.443, 0.9401, 0.5207], ["O", 0.9343, 0.1743, 0.8898], ["O", 0.9011, 0.2142, 0.7133], ["Ca", 0.7459, 0.5618, 0.6028], ["O", 0.0697, 0.722, 0.3979], ["Ca", 0.644, 0.6738, 0.4831], ["Ca", 0.2693, 0.8237, 0.353], ["Mg", 0.0847, 0.8651, 0.4437], ["O", 0.0219, 0.9138, 0.8861], ["Mg", 0.7789, 0.0661, 0.7704], ["Ca", 0.9994, 0.4584, 0.256], ["Ca", 0.7612, 0.6007, 0.7302], ["O", 0.9783, 0.4307, 0.4603], ["O", 0.9461, 0.0497, 0.7939], ["O", 0.8236, 0.5669, 0.2915], ["Mg", 0.6587, 0.1076, 0.2491], ["Ca", 0.2379, 0.0325, 0.8417], ["O", 0.5737, 0.0699, 0.6512], ["O", 0.6374, 0.6221, 0.6655], ["O", 0.8797, 0.3181, 0.3298], ["Mg", 0.6158, 0.0961, 0.8461], ["O", 0.7783, 0.5369, 0.509], ["O", 0.4315, 0.6858, 0.466], ["Ca", 0.9409, 0.68, 0.865], ["Mg", 0.1682, 0.5939, 0.8515], ["O", 0.3328, 0.7764, 0.7324], ["Ca", 0.4395, 0.7438, 0.5512], ["Mg", 0.275, 0.1196, 0.6298], ["O", 0.5952, 0.2009, 0.2947], ["Mg", 0.6002, 0.2574, 0.6615], ["Ca", 0.4638, 0.5248, 0.8449], ["Ca", 0.9917, 0.8404, 0.2801], ["Mg", 0.279, 0.9262, 0.5554], ["O", 0.2066, 0.6443, 0.236], ["Ca", 0.6309, 0.5612, 0.2558], ["O", 0.176, 0.7733, 0.8312], ["O", 0.748, 0.3863, 0.7091], ["Ca", 0.6498, 0.0982, 0.5626], ["O", 0.7214, 0.922, 0.7068], ["O", 0.7753, 0.7973, 0.2283], ["Mg", 0.8958, 0.4228, 0.6568], ["O", 0.0635, 0.5133, 0.7102], ["O", 0.0119, 0.1661, 0.3868], ["O", 0.6231, 0.9322, 0.8215], ["Ca", 0.6919, 0.8199, 0.6227], ["Mg", 0.7838, 0.3993, 0.4567], ["O", 0.7311, 0.9735, 0.4179], ["Ca", 0.1884, 0.6576, 0.4649], ["O", 0.4582, 0.959, 0.4027], ["Ca", 0.1913, 0.6103, 0.6343], ["O", 0.2903, 0.637, 0.3572], ["O", 0.9738, 0.8041, 0.7057], ["O", 0.7044, 0.6732, 0.8771], ["Ca", 0.9632, 0.4595, 0.5495], ["O", 0.5576, 0.4882, 0.7778], ["O", 0.3509, 0.6384, 0.8203], ["O", 0.4147, 0.3066, 0.4668], ["O", 0.6921, 0.2782, 0.8874], ["O", 0.8556, 0.2297, 0.2231], ["O", 0.4341, 0.2768, 0.6632], ["Mg", 0.3081, 0.5929, 0.285], ["O", 0.8888, 0.8095, 0.5832], ["O", 0.0454, 0.1544, 0.522], ["Mg", 0.225, 0.5469, 0.7576], ["Mg", 0.8958, 0.3215, 0.8658], ["O", 0.4209, 0.3452, 0.2378], ["O", 0.7194, 0.3369, 0.5978], ["Mg", 0.3161, 0.8401, 0.2277], ["Ca", 0.0916, 0.7186, 0.7485], ["O", 0.2342, 0.9114, 0.277], ["O", 0.7725, 0.2295, 0.8034], ["Ca", 0.659, 0.3544, 0.8006], ["O", 0.6895, 0.3979, 0.3929], ["Mg", 0.8731, 0.9523, 0.5356], ["Ca", 0.3784, 0.1408, 0.2879], ["Ca", 0.0816, 0.4232, 0.3756], ["Mg", 0.2645, 0.3107, 0.2859], ["H", 0.8813, 0.2057, 0.1908], ["H", 0.3978, 0.337, 0.2016], ["H", 0.814, 0.8229, 0.194], ["H", 0.1178, 0.1086, 0.2275], ["H", 0.7013, 0.6719, 0.9144], ["H", 0.6586, 0.2918, 0.9198], ["H", 0.0373, 0.9506, 0.9206], ["H", 0.0139, 0.5151, 0.9351]]}, "definitions": "The barrier for holes is the channel's valence edge less the insulator's, and that for electrons is the insulator's conduction edge less the channel's. By our own rule, the glass's valence edge passes over one filled level for every 20 anions, which in oxides usually puts it 0.2 to 0.7 eV under the highest, and with nitrogen can put it further. Its conduction edge passes over up to as many empty levels that are spread over fewer than ten atoms.", "run_times": ["r²SCAN and HSE06 on the channel in our DFT code, 2 runs (3 to 12 atoms): 8 to 30 s each on 16 vCPUs (AMD EPYC, Intel Xeon).", "melt, quench and vibrations of the glass with PET-MAD, 6 runs (120 atoms): 2,224 to 3,639 s each on 4 vCPUs (AMD EPYC).", "r²SCAN relaxation of the glass in our DFT code, 6 runs (120 atoms): 100 to 439 s each on 16 vCPUs (AMD EPYC, Intel Xeon).", "levels of the glass in our DFT code, once with HSE06 and twice with dielectric-dependent PBE0, 6 runs (120 atoms): 294 to 620 s each on 16 vCPUs (AMD EPYC).", "melt and quench of the film with PET-MAD, 16 runs (144 atoms): 1,894 to 3,994 s each on 4 vCPUs (AMD EPYC).", "relaxation of the sheet on the film with PET-MAD and D3, 16 runs (180 atoms): 524 to 746 s each on 4 vCPUs (AMD EPYC).", "r²SCAN+rVV10 relaxation of the stack in our DFT code, 16 runs (180 atoms): 77 to 166 s each on 16 vCPUs (AMD EPYC)."]}